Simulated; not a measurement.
{"formula": "Ba2SmNbO6", "space_group": "Fm-3m", "property": "Seebeck coefficient against doping and temperature", "of": {"carriers": "electrons"}, "method": {"name": "Boltzmann equation at a constant relaxation time, on HSE06's bands without spin–orbit coupling, as our own script fitted them to its levels and r²SCAN's", "program": "Our DFT code and BoltzTraP2 26.3.1", "known_error": "In our only tests with gaps over 1 eV in r²SCAN, on three oxides and TiCoSb, whose gaps reach 2.2 eV, it fell short of all 14 measured coefficients, typically by a third. Those tests were with spin–orbit coupling."}, "notes": ["BoltzTraP2 interpolated the bands from 139 k-points that symmetry leaves distinct, and misses further points near the edges by about 2 meV.", "Each mass is that of one parabolic band with as many electrons and the same conductivity or Seebeck coefficient.", "While one sign of carrier conducts, the coefficient depends on how the relaxation time changes with energy, and not on its length. The second set of values has scattering in proportion to the density of states, which in doped crystals missed measurements by more, nearly always falling short, and sometimes had the wrong sign.", "The highest power factor is sought among the dopings of 10¹⁷ to 10²¹ per cm³ that give the coefficient the carriers' own sign, and leave the Fermi level within 0.5 eV of the gap.", "Doping only moves the Fermi level in the static crystal's bands, which is crude at 10²¹ per cm³. Phonon drag and polarons are left out, and whether the crystal can be so doped or so heated isn't calculated.", "The remaining notes are on the crystal's structure and ground state.", "A real form can lie above another if it is made at high pressure or temperature. DFT can also misrank two forms, as r²SCAN puts rutile above anatase, and hcp Co above bcc.", "Sm is calculated as trivalent, with its 4f electrons held in the core, so their moment and levels are left out. Its PAW file is pslibrary's, regenerated with an added f projector that was set by agreement with VASP.", "Sm's empty 4f level may really lie below the conduction band, and narrow the gap.", "The gap in r²SCAN is usually too narrow, unless a real 4f level lies inside it."], "values": {"net_doping_per_cm3": [1e+18, 1e+19, 1e+20, 1e+21], "seebeck_coefficient_microvolt_per_K": {"300 K": [-661, -462, -266, -84], "600 K": [-726, -528, -330, -136], "900 K": [-762, -564, -365, -169]}, "seebeck_coefficient_with_scattering_by_density_of_states_microvolt_per_K": {"300 K": [-630, -433, -243, -79], "600 K": [-712, -514, -317, -128], "900 K": [-750, -552, -354, -158]}, "conductivity_over_relaxation_time_1e18_per_ohm_m_s": {"300 K": [0.042, 0.42, 4.2, 41], "600 K": [0.041, 0.41, 4.1, 39], "900 K": [0.039, 0.39, 3.9, 38]}, "fermi_level_above_the_conduction_band_bottom_eV": {"300 K": [-0.13, -0.08, -0.01, 0.09], "600 K": [-0.32, -0.2, -0.08, 0.08], "900 K": [-0.52, -0.34, -0.16, 0.06]}, "conductivity_mass_in_electron_masses": {"300 K": [0.67, 0.67, 0.67, 0.69], "600 K": [0.69, 0.69, 0.69, 0.72], "900 K": [0.72, 0.72, 0.72, 0.74]}, "seebeck_mass_in_electron_masses": {"300 K": [3.7, 3.7, 3.6, 2.9], "600 K": [3.0, 3.0, 3.0, 2.7], "900 K": [2.7, 2.7, 2.6, 2.4]}, "highest_power_factor_over_relaxation_time_1e10_W_per_m_K2_s": {"300 K": 39, "600 K": 76, "900 K": 110}, "doping_at_that_power_factor_per_cm3": {"300 K": 4e+20, "600 K": 7e+20, "900 K": 1e+21}, "seebeck_coefficient_at_that_power_factor_microvolt_per_K": {"300 K": -162, "600 K": -170, "900 K": -172}, "gap_of_these_bands_eV": 4.46}, "structure": {"cell": {"a": 8.566}, "sites": [["Ba", "8c", 0.25, 0.25, 0.25], ["Sm", "4a", 0, 0, 0], ["Nb", "4b", 0.5, 0.5, 0.5], ["O", "24e", 0.2673, 0, 0]], "relaxed_in": "r²SCAN", "starting_structure": "a calculated one from the Materials Project"}, "ground_state": {"method": "r²SCAN", "program": "our DFT code", "energy_above_hull_meV_per_atom": 9, "magnetic_order_without_4f_moments": "none"}, "notes_on_the_results": {"notes": ["The bands are r²SCAN's, corrected by a fit to HSE06's own levels at 52 k-points. Near the edges the fit misses a point that is left out of it by about 4 meV, on average.", "The bands have a gap of 4.46 eV, against a gap of 3.51 eV in r²SCAN. The 4f electrons of Sm are held in the core. That leaves out their moments, which would scatter the carriers, and their levels, which may lie in the gap and trap them.", "Within 0.3 eV of their bottom, the conduction bands have minima at Γ (one valley, shared by 3 bands).", "These bands leave out spin–orbit coupling, which our DFT code can't give with the PAW files that we made to hold 4f in the core. It would change the coefficient wherever it splits or moves a band's edge, and may well split the electrons', which several bands share. In VASP's r²SCAN, the bands have a gap of 3.47 eV with it, and a gap of 3.50 eV without.", "The remaining notes are on the crystal's structure and ground state.", "The crystal lies 9 meV per atom above another structure of this formula, one built by analogy with a form of Ba₂NdNbO₆, in space group C2/m."]}, "run_times": {"this_property": ["Our DFT code, r²SCAN single point with band energies, 4 runs (10 atoms, 4×4×4 k-mesh): from 13 s (bands at 4 k-points) to 41 s (bands at 92 k-points) on 4 vCPUs (Intel Xeon), summing to 1.8 min.", "Gaussian-process model of a hybrid's correction to the bands, 3 runs: 2 s each on 4 vCPUs (AMD EPYC), summing to 6 s.", "Our DFT code, HSE06 single point with band energies, 2 runs (10 atoms, 3×3×3 k-mesh, light settings): 72 s (bands at 20 k-points) and 1.9 min (bands at 28 k-points) on 16 vCPUs (AMD EPYC).", "BoltzTraP2, band interpolation and Boltzmann transport (10 atoms, 12 bands, 139 irreducible k-points): 6 s on 4 vCPUs (AMD EPYC).", "BoltzTraP2, band interpolation and search for valleys (10 atoms, 12 bands, 139 irreducible k-points): 3 s on 4 vCPUs (AMD EPYC).", "Together these used 58 vCPU-minutes."]}}